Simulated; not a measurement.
{"formula": "Sc2FeRh9", "space_group": "P4/mmm", "property": "magnetic ground state among collinear orders", "method": {"name": "r²SCAN", "program": "dft", "known_error": "On metals of V to Ni other than oxides and halides in our tests, it told rightly whether a magnet has a net moment or is an antiferromagnet in 82 of 96, made strong magnets' net moments 14% too large on average, and gave moments to 13 of 22 that have no magnetic order. Its competing phases and elements may have used any of our builds. Put on one zero, their energies agreed within 0.13 meV per atom in nine of ten, but about one magnetic run in fifty ended in another state."}, "notes": ["The moments are spins alone, and a site's is that within a sphere whose radius is about 0.4 of its atom's shortest bond.", "A label such as Rh1 counts that element's sites, in the structure's order.", "Moments that are too large can reverse the polarisation's sign, as they do in iron.", "r²SCAN puts the magnetic metals Cr, Fe and Co too low in energy beside many of their compounds, so one that has been made can seem unstable, most of all where that element is among its competing phases.", "In our tests r²SCAN made most magnetic metals' net moments too large, a few by over half. A weak moment can be several times too large, and even a large one may not be real."], "caution": "Some of these results are doubtful; see the notes after them.", "values": {"magnetic_order": "ferromagnetic", "kind_of_order_is_decided_in_this_method": true, "net_moment_μB_per_formula_unit": 4.28, "magnetisation_T": 0.29, "site_moments_μB": {"Fe": 3.38, "Rh1": 0.2, "Rh2": -0.04, "Rh4": 0.22}, "spin_polarisation_at_fermi_level_percent": -19, "list_of_orders": [{"order": "parallel spins", "energy_meV_per_magnetic_atom": 0}, {"order": "spins opposed in half of the Fe–Fe pairs at 3.85 Å, all at 5.45 Å and all at 11.62 Å", "energy_meV_per_magnetic_atom": 5.5}, {"order": "spins opposed in half of the Fe–Fe pairs at 3.85 Å, all at 5.45 Å and none at 11.62 Å", "energy_meV_per_magnetic_atom": 5.8}, {"order": "spins opposed in none of the Fe–Fe pairs at 3.85 Å, none at 5.45 Å and all at 11.62 Å", "energy_meV_per_magnetic_atom": 11.7}, {"order": "spins opposed in all of the Fe–Fe pairs at 3.85 Å, none at 5.45 Å and all at 11.62 Å", "energy_meV_per_magnetic_atom": 154}]}, "structure": {"cell": {"a": 3.851, "c": 11.616}, "sites": [["Sc", "2g", 0, 0, 0.3309], ["Fe", "1a", 0, 0, 0], ["Rh", "1c", 0.5, 0.5, 0], ["Rh", "2e", 0, 0.5, 0.5], ["Rh", "2h", 0.5, 0.5, 0.3299], ["Rh", "4i", 0, 0.5, 0.1571]], "relaxed_in": "r²SCAN", "starting_structure": "a calculated one from the Alexandria database"}, "ground_state": {"method": "r²SCAN", "program": "dft", "energy_above_hull_meV_per_atom": 25}, "notes_on_the_results": {"notes": ["By their coarse meshes of k-points, the list's energies can be several meV off.", "The polarisation is averaged over about 0.1 eV, and is negative since it favours the minority spin.", "This is the lowest state found from eight collinear starts. The list's distances and energies, per Fe, are from rougher runs with fewer k-points, on the structure relaxed from parallel spins. With the full k-points, and relaxed only where that promised a gain, the best other state lies 5.6 meV per Fe higher. The list leaves out further states, from +47 up."]}}